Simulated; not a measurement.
{"formula": "NbH2", "space_group": "Fm-3m", "property": "orbital make-up of the electronic states", "method": {"name": "r²SCAN, with Löwdin's projections of the states", "program": "our DFT code", "known_error": "In our tests on 61 crystals, our DFT code and VASP agreed within 0.05 eV on a centre and 1 point on a share nine times in ten, but another choice of orbitals often changes a share by 10 to 60% of itself, and typically moves a centre by 0.1 eV, or by 0.3 for an early metal's d and 0.7 for a metal's p."}, "notes": ["Our DFT code projects the states on free atoms' orbitals, made orthogonal by Löwdin's method, and our own script averages over energy, so counts and shares are approximate.", "A shell's centre is the mean energy of the middle 80% of its filled states, over all its element's atoms, and its marks are the means around their 10% and 90% points. Its count includes its share of the bonds, so a formally empty shell has one too.", "Energies are from the Fermi level, and states are counted down to −12 eV, or −17 for Nb 4d. A shell may have gaps between its marks, so its centre is a mean and needn't be a level. Weight in a distant band can pull a mark far out, and the centre too.", "Densities of states are of both spins, and are converged to about 5%, except beside narrow peaks and in dips. Those at the Fermi level are averaged over about 0.1 eV, so beside a steep edge they take in its tail.", "The rest of the states lies in shells that aren't named, such as most elements' outer s, or in no orbital, as between the atoms. Most metals' empty p shells aren't projected on, so their neighbours' counts and shares take in part of that weight."], "values": {"filled_shells": {"Nb 4d": {"electrons_per_atom": 4.4, "centre_eV": -3.38, "lower_mark_eV": -7.8, "upper_mark_eV": -0.5}, "H 1s": {"electrons_per_atom": 1.0, "centre_eV": -7.15, "lower_mark_eV": -9.1, "upper_mark_eV": -5.8}}, "states_at_the_fermi_level_per_eV_per_atom": 0.31, "mean_states_per_eV_per_atom_in_ranges_from_the_fermi_level": {"−1.5 to 0 eV": 0.33, "−0.3 to 0 eV": 0.28, "0 to 0.3 eV": 0.37, "0 to 1.5 eV": 0.39}, "shares_at_the_fermi_level_percent": {"Nb 4d": 97, "H 1s": 1, "the rest": 2}, "states_at_the_fermi_level_per_eV_per_atom_of_its_element": {"Nb 4d": 0.9, "H 1s": 0.006}}, "structure": {"cell": {"a": 4.547}, "sites": [["Nb", "4a", 0, 0, 0], ["H", "8c", 0.25, 0.25, 0.25]], "relaxed_in": "r²SCAN", "starting_structure": "a measured one from the Crystallography Open Database"}, "ground_state": {"method": "r²SCAN", "program": "our DFT code", "energy_above_hull_meV_per_atom": 0, "magnetic_order": "none"}, "notes_on_the_results": {"notes": ["Within 1.5 eV of the Fermi level the density of states, per eV and atom and averaged over about 0.1 eV, is highest (0.53) at +0.40 eV. Within 1.5 eV of the Fermi level it is lowest (0.21) at the lower end of that range."]}, "run_times": {"this_property": ["Our DFT code, r²SCAN single point with density of states (3 atoms, 13×13×13 k-mesh, 25×25×25 k-mesh for the density of states): 3 s on 4 vCPUs (AMD EPYC)."]}}